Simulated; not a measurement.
{"formula": "LiB6C", "space_group": "Amm2", "property": "relaxed structure and formation energy", "method": {"name": "r²SCAN", "program": "dft", "known_error": "On alloys and other crystals with few anions or none in our tests, it missed measured formation enthalpies by 0.05 eV per atom and volumes by 1.5% on average. Its competing phases and elements may have used one too. Put on one zero, their energies agreed within 0.13 meV per atom in nine of ten, but about one magnetic run in fifty ended in another state."}, "notes": ["A learned potential took the relaxation's first steps, and DFT finished it. No distortion of lower symmetry was looked for, except any that an order of spins or orbitals brings, so the crystal may be unstable against one.", "The hull is built from a list of measured and predicted phases of these elements, in the same method. Most of those were relaxed by a learned potential and then loosely by DFT, which in a few left the potential's cell as it was.", "A label such as B1 counts that element's sites, in the structure's order.", "The formation energy is relative to bcc Li, α-rhombohedral B and graphite.", "Our list of phases has no other structure of this formula, so none was compared.", "The gap in r²SCAN is typically 20 to 30% too narrow, by our tests."], "structure": {"cell": {"a": 4.693, "b": 8.987, "c": 5.635}, "sites": [["Li", "4d", 0, 0.206, 0], ["B", "4c", 0.3171, 0, 0.0634], ["B", "4c", 0.3166, 0, 0.578], ["B", "4e", 0.5, 0.1694, 0.158], ["B", "4e", 0.5, 0.169, 0.4829], ["B", "8f", 0.1937, 0.0978, 0.3214], ["C", "4c", 0.146, 0, 0.8194]], "relaxed_in": "r²SCAN", "before_relaxation": {"source": "a calculated one from the Materials Project", "space_group": "Amm2", "cell": {"a": 4.692, "b": 8.978, "c": 5.638}, "sites": [["Li", "4d", 0, 0.2065, 0], ["B", "4c", 0.317, 0, 0.062], ["B", "4c", 0.3166, 0, 0.5764], ["B", "4e", 0.5, 0.1695, 0.1567], ["B", "4e", 0.5, 0.1691, 0.4812], ["B", "8f", 0.1936, 0.0979, 0.3199], ["C", "4c", 0.1462, 0, 0.818]]}}, "values": {"formation_energy_eV_per_atom": -0.274, "energy_above_hull_meV_per_atom": 0, "cohesive_energy_eV_per_atom": 6.07, "band_gap_eV": 1.51, "gap_is_direct": false, "least_direct_gap_eV": 1.55, "density_g_per_cm3": 2.34, "volume_Å3_per_atom": 7.43, "magnetic_order": "none", "dimensions_of_bonding": 3, "is_polar": true, "nearest_neighbours_Å": {"C–C": 1.37, "B–C": 1.58, "B–B": 1.72, "Li–C": 2.22}, "neighbours": {"Li": "2 C at 2.22 Å and 4 B (2 at 2.22 and 2 at 2.25 Å) [2 more B at 2.40 Å]", "B1 and B2": "1 C at 1.58 to 1.59 Å and 5 B at 1.72 to 1.83 Å", "B3 and B4": "6 B at 1.76 to 1.83 Å", "B5": "6 B (1 at 1.76, 2 at 1.79 and 3 at 1.82 Å) and 2 Li at 2.22 and 2.25 Å", "C": "1 C at 1.37 Å, 2 B at 1.58 and 1.59 Å and 2 Li at 2.22 Å"}, "shortest_distances_of_other_pairs_Å": {"Li–Li": 2.93}, "lowest_mixture_of_other_formulas": [{"formula": "LiB13C2", "space_group": "Imma", "share_of_atoms": 0.714, "formation_energy_eV_per_atom": -0.199, "structure_is_from": "the Materials Project"}, {"formula": "LiB3", "space_group": "P4/mbm", "share_of_atoms": 0.179, "formation_energy_eV_per_atom": -0.275, "structure_is_from": "the Materials Project"}, {"formula": "LiBC", "space_group": "P6_3/mmc", "share_of_atoms": 0.107, "formation_energy_eV_per_atom": -0.448, "structure_is_from": "the Materials Project"}], "energy_above_that_mixture_meV_per_atom": -35}, "notes_on_the_results": {"notes": ["The relaxed crystal is itself among the listed phases, one from the Materials Project, and the Materials Project or the COD lists a sample in its space group.", "No moments survive from a start with parallel spins.", "The band gap is indirect, from the zone-boundary point k = (0, 1, 0) to Γ. The least direct gap lies at Γ. Here k is in the reciprocal axes of the conventional cell."]}, "run_times": {"relaxation_and_ground_state": ["r²SCAN single point, 2 runs (16 atoms): 12 s (96 k-points, spin-polarised) and 12 s (360 k-points) on 4 vCPUs (AMD EPYC).", "r²SCAN relaxation (16 atoms, 96 k-points, 6 steps): 9 s on 4 vCPUs (AMD EPYC).", "r²SCAN single point with band energies (16 atoms, 72 k-points, bands at 114 k-points): 5 s on 16 vCPUs (AMD EPYC).", "r²SCAN single point with band energies (16 atoms, 72 k-points, bands at 8 k-points): 6 s on 4 vCPUs (AMD EPYC).", "Together these used 3.9 vCPU-minutes."]}}